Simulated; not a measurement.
{"title": "The binding of Al–N pairs in Ru", "host": {"structure": "hexagonal close-packed", "space_group": "P6_3/mmc (194)", "sites_in_the_supercell": 96, "its_shortest_side_Å": 10.8}, "method": "Plane-wave PAW DFT in VASP 6.6.1, at 0 K and with no zero-point energy, in one periodic supercell of the ideal crystal. The learned potential PET-MAD proposed starts, and r²SCAN relaxed them. PBEsol and RPBE are single points on those structures, scaled to each one's own volume, and might themselves prefer others. All three share r²SCAN's corrections for a denser k-mesh and for elastic images. Relaxations were at a fixed lattice, at 420 eV on a 3×3×2 shifted mesh. The pairs' began shaken, and any symmetry that they nearly ended with was then made exact. The guests' values are from final single points at 500 eV, on a 4×4×4 shifted mesh, with Gaussian smearing of 0.2 eV extrapolated to none. The denser mesh is 6×6×6 shifted, with r²SCAN's density held, so VASP warns of its stress and forces, which aren't used. The ratios of the host's axes are r²SCAN's in our DFT code, another code. The potential relaxed 35 placings of the pair, and r²SCAN 4 of those: the nearest few, and the potential's lowest. So a lower form, or a bound one further apart, can have been missed. Of the forms that the potential's lowest led to, 1 lay over 0.12 eV above r²SCAN's lowest at the relaxations' settings, and went no further. Sites are compared without the correction for images, with a replaced atom going to the bulk. No run with a guest had spin.", "definitions": "A binding energy is the total energy of the two lone guests' cells, less that of the pair's cell and the perfect one, so it's positive where they attract. It's corrected for each cell's elastic energy with its periodic images, by point dipoles in an anisotropic continuum, from r²SCAN's stresses and stiffness in all three methods. Each guest is on the site that r²SCAN found lowest for it alone, of those listed as tried, and may shift in a pair. Only the lowest place of each sort is given, and another, such as a second kind of void, can lie within 0.03 eV. The host lacks only the atoms that the guests replace. No further vacancy, antisite or third guest takes part, and nothing precipitates, though any of those may lie far lower. Spins are collinear, with no spin–orbit coupling. A relaxation volume is that by which the free crystal would swell, and a moment is that in the atom's own sphere. A guest's neighbours are the host's atoms up to 0.35 Å beyond its nearest. A lone guest's offset of under 0.1 Å from its site may only be left from a shaken start.", "lab_check": "Pairs of a substitutional and an interstitial guest missed our mark against measurements. For O with Ti, V and Ta in Nb, r²SCAN binds too weakly by 0.19, 0.14 and 0.24 eV (27, 25 and 80%), so its mean error is 37% of their mean binding, where the mark was 30%. The signs and the order are right. Those measurements (Lauf and Altstetter, Acta Metall. 27, 1979) rest on a model of trapping in alloys of a few per cent. No other host, and no interstitial but O, was checked.", "known_errors": "The cell's size is probably the largest error. Going from 108 to 256 atoms moved r²SCAN's binding energy of the closest pair by 0.004 eV (2%) for Al–Al in Cu and 0.005 (10%) for Cu–Cu in Al, but by 0.08 (48%) for Ti–O in Al, whose greatest fell by 0.06 (60%). So one of under about 0.1 eV may be the cell's, even where the methods agree. Relaxing at the coarser settings can leave 0.02 eV, which is 20% of a weak binding of 0.1 eV. In five cases, denser meshes moved r²SCAN's by up to 0.024 eV (at most 14% of a case's largest), and the other two methods', with the shared correction, by up to 0.04 (at most 42%). In two, a higher cutoff with harder datasets moved them by up to 0.008 eV (5%). Those tests moved a lone guest's relaxation volume by up to 1.3 Å³ (20%). A harder search with the same potential, from another seed, found no lower pair in 6 of 6 cases. All these tests were in Al or Cu, but for one of the self-consistent mesh in Mo. Halving the smearing moves a binding energy by 0.005 eV on average (5% of a weak one), and by up to 0.025. No second code has repeated these values.", "host's_volume_per_atom_Å³": {"r²SCAN": 13.56, "PBEsol": 13.33, "RPBE": 13.97}, "lone_guests_in_r²SCAN": {"Al": {"site": "in place of Ru", "neighbours_Å": "6 Ru at 2.67, 6 Ru at 2.73", "off_its_site_Å": 0.0, "Bader_charge": 2.0, "relaxation_volume_Å³": 0.6, "principal_elastic_dipoles_eV": [0.2, 0.2, 3.9]}, "N": {"site": "between the sites", "other_sites_tried_eV_above_it": {"off-centre in a vacancy of Ru": 1.57}, "neighbours_Å": "6 Ru at 2.01", "Bader_charge": -1.09, "relaxation_volume_Å³": 8.1, "principal_elastic_dipoles_eV": [17.0, 17.0, 17.0]}}, "pairs": [{"distance_Å": 1.99, "binding_energy_eV": {"r²SCAN": 0.41, "PBEsol": 0.397, "RPBE": 0.35}, "of_which_the_corrections_eV": {"for_images": -0.006, "to_the_densest_mesh": -0.051}, "r²SCAN": {"shared_neighbours": 2, "change_in_relaxation_volume_Å³": -1.1, "host's_largest_move_Å": 0.13, "Al": {"neighbours_Å": "1 Ru at 2.57, 2 Ru at 2.62, 2 Ru at 2.65, 1 Ru at 2.66, 2 Ru at 2.75, 2 Ru at 2.80", "off_its_site_Å": 0.14, "Bader_charge": 2.09}, "N": {"neighbours_Å": "1 Ru at 2.00, 2 Ru at 2.01, 2 Ru at 2.02", "Bader_charge": -1.33}}}, {"distance_Å": 3.36, "binding_energy_eV": {"r²SCAN": 0.197, "PBEsol": 0.192, "RPBE": 0.173}, "of_which_the_corrections_eV": {"for_images": 0.0, "to_the_densest_mesh": -0.047}, "r²SCAN": {"shared_neighbours": 3, "change_in_relaxation_volume_Å³": -0.3, "host's_largest_move_Å": 0.12, "Al": {"neighbours_Å": "2 Ru at 2.63, 1 Ru at 2.64, 1 Ru at 2.68, 4 Ru at 2.69, 4 Ru at 2.74", "off_its_site_Å": 0.06, "Bader_charge": 2.01}, "N": {"neighbours_Å": "1 Ru at 1.99, 2 Ru at 2.00, 2 Ru at 2.01, 1 Ru at 2.02", "Bader_charge": -1.09}}}, {"distance_Å": 4.53, "binding_energy_eV": {"r²SCAN": 0.076, "PBEsol": 0.071, "RPBE": 0.06}, "of_which_the_corrections_eV": {"for_images": 0.001, "to_the_densest_mesh": -0.042}, "r²SCAN": {"shared_neighbours": 1, "change_in_relaxation_volume_Å³": -0.3, "host's_largest_move_Å": 0.13, "Al": {"neighbours_Å": "1 Ru at 2.60, 2 Ru at 2.63, 1 Ru at 2.65, 2 Ru at 2.69, 2 Ru at 2.70, 2 Ru at 2.73, 2 Ru at 2.75", "off_its_site_Å": 0.05, "Bader_charge": 2.02}, "N": {"neighbours_Å": "1 Ru at 1.98, 2 Ru at 1.99, 1 Ru at 2.02, 2 Ru at 2.03", "Bader_charge": -1.08}}}], "greatest_binding_energy_of_these_eV": {"r²SCAN": 0.41, "PBEsol": 0.397, "RPBE": 0.35}, "the_methods'_agreement": {"the_closest_form": "attracts in r²SCAN, PBEsol and RPBE", "each_method's_lowest_form": "attracts in r²SCAN, PBEsol and RPBE", "methods_that_prefer_another_form_than_r²SCAN's_by_over_0.02_eV": "none"}, "pairing_constant": {"about": "The number of pairs over the product of the lone guests' numbers, all three counted per host atom, in a dilute solution at equilibrium. It's summed over the listed forms that bind, each by its number of orientations, and has no vibrational or magnetic entropy, so it's good only to an order of magnitude at best. It's less sure where a lone guest rattles on its site, as F does in Cu, whose 24 orientations could as well count as one. The guests may not move fast enough to reach it.", "log10_at_100_°C": {"r²SCAN": 6.3, "PBEsol": 6.1, "RPBE": 5.5}, "log10_at_400_°C": {"r²SCAN": 3.9, "PBEsol": 3.8, "RPBE": 3.4}}, "atoms_near_r²SCAN's_lowest_pair_Å": "Al 0.00 0.00 0.00; N 0.00 -1.67 -1.09; Ru 0.00 -3.33 -2.20; Ru 1.47 -2.53 -0.03; Ru -1.47 -2.53 -0.03; Ru 1.46 -0.86 -2.24; Ru -1.46 -0.86 -2.24; Ru 0.00 1.45 2.12; Ru -1.38 2.23 -0.06; Ru 1.38 2.23 -0.06; Ru 1.36 -0.91 2.09; Ru -1.36 -0.91 2.09; Ru 0.00 1.45 -2.22; Ru 2.75 -0.10 -0.04; Ru -2.75 -0.10 -0.04; Ru 0.00 -4.86 -0.03; Ru 2.75 -3.28 -2.22; Ru -2.75 -3.28 -2.22", "doubts": ["Some of these results are doubtful; see the notes after them."], "notes_on_the_results": {"doubts": ["r²SCAN's binding energy is still +0.08 eV in the farthest form, so further shells, and the guests' periodic images, may matter too.", "At 4.53 Å, the correction to the densest mesh is over half the size of r²SCAN's binding energy, and a denser one could change it again. The methods share that correction, so their agreement doesn't test it."]}, "run_times": ["a reference's energy against its size, by r²SCAN in VASP (2 atoms): 155 s on 32 vCPUs (AMD EPYC).", "a reference's energy against its size, by PBEsol in VASP (2 atoms): 89 s on 32 vCPUs (AMD EPYC).", "a reference's energy against its size, by RPBE in VASP (2 atoms): 108 s on 32 vCPUs (AMD EPYC).", "a relaxation by r²SCAN at the quick settings, in VASP, 11 runs (96 to 97 atoms): 1,445 to 6,993 s each on 32 vCPUs (AMD EPYC, Intel Xeon).", "the strained host, for its stiffness, by r²SCAN in VASP, 6 runs (2 atoms): 556 to 1,048 s each on 32 vCPUs (AMD EPYC).", "tests of the perfect cell for a distortion and a moment, by r²SCAN in VASP (96 atoms): 9,716 s on 32 vCPUs (AMD EPYC).", "a single point by r²SCAN at the final settings, and on a denser mesh with its density held, in VASP, 8 runs (96 to 97 atoms): 3,997 to 17,789 s each on 32 vCPUs (AMD EPYC).", "a search with the learned potential PET-MAD, 6 runs: 22 to 191 s each on 8 vCPUs (AMD EPYC, Intel Xeon).", "a single point by PBEsol at the final settings, in VASP, 6 runs (96 to 97 atoms): 813 to 2,986 s each on 32 vCPUs (AMD EPYC, Intel Xeon).", "a single point by RPBE at the final settings, in VASP, 6 runs (96 to 97 atoms): 623 to 2,963 s each on 32 vCPUs (AMD EPYC, Intel Xeon)."]}